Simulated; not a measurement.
{"film": "amorphous Ga–Zn oxide (Ga:Zn = 2:1)", "defect": "one added O", "series": "Added O atoms in amorphous Ga–Zn oxide (Ga:Zn = 2:1), from site to site", "method": "Plane-wave PAW DFT in our DFT code, at the one k-point (¼, ¼, ¼) and at the film's own fixed lattice. r²SCAN found the structures, with the middle of a smooth cutoff at 330 eV in the searches and then at 540 eV. HSE06, DD-PBE0 and HISS are single points at those structures, at 510 eV. DD-PBE0 has 1/ε∞ = 0.313 of exact exchange, by the film's calculated ε∞, and HISS is a double range-separated hybrid. An even number of electrons was relaxed without spin, and then tested for a lower magnetic state in r²SCAN, but in the hybrids only at a peroxide's saddles with a narrow gap. \"HSE06, relaxed\" is no single point, but has each structure converged again in HSE06. At each charge DFT relaxed starting structures about the site. Where a first round of those gave a form of the wanted sort, with an even number of electrons, a learned potential proposed more. The lowest form of that sort was taken, which needn't be the lowest in the cell. Where hops were searched, it then settled, step by step, into any lower minimum that it reaches with its charge kept, either over less than 0.2 eV or, if that minimum is no hop away, by a way no higher than its lowest hop. The film wasn't annealed about it. At −2 the added O is an oxide ion like the rest, and is taken to be the one that is left over when all O are matched to the perfect film's sites by the least movement. At 0 two O are bonded, as a peroxide. The first starts lay within about 3.5 Å of the chosen O, and were followed wherever they relaxed to. The charge −1, which has one hole within 4.2 Å of the added O, was searched from their forms. A single hole counts as trapped if two atoms have at least 0.45 of its spin in r²SCAN, by Hirshfeld's moments. r²SCAN tends to spread a hole, and to distort the film too little about it. It may find none where a hybrid would, and the hybrids' single points may bind one too weakly. That, or a missed form, would make the correlation energy U too low. So a hole was also relaxed in HSE06 directly, with the metals pushed back from one O near the defect, and the spin set there. It began from r²SCAN's lowest minimum, or from the form with no hole, and r²SCAN's starts may include its result. In \"HSE06, relaxed\", levels and comparisons between sites take the lower of the two forms, unless that hole went over 4.2 Å away. Where it's over 0.1 eV the lower, those comparisons leave out the other methods' values that involve this charge, as a film's means always do. They leave out those values in every method where HSE06's hole didn't stay at the defect, and r²SCAN's lies over 0.2 eV above one that spread or went elsewhere. A formation energy has the Fermi level at the same method's conduction edge, counts O from ½O₂ at rest, and has Kumagai and Oba's correction for a charge's images. A level (q/q′) is the Fermi level at which those charges' lowest forms tie. Unless they say otherwise, levels are counted from the same method's conduction edge in the perfect cell, with its atoms at rest, so a positive one is in the band. The valence edge is that cell's highest filled level, and a level under it means that the holes would rather be in the band. Two charges' forms may lie at different places, and what is calculated from both then includes the energy of that move. The edges are from a 2×2×2 mesh through Γ. Electrons that spread over more than a quarter of the atoms are the band's, and give no value. Atoms' charges and spins, lengths and harmonic wavenumbers are r²SCAN's, the last with all but the defect's own atoms held. A free energy adds the ideal gases, those atoms' modes and an O₂'s spin states, less the chosen O's three modes for each O of the film that those atoms include or replace, and no other change in the film's vibrations or edges. To see whether the glass itself had relaxed, each of r²SCAN's forms was undone and relaxed, which can miss a gain. A form one hop away wasn't, and may include one. It's the end of a hop that was recorded, and others may end lower. In, Ga and Zn count as bonded to O, F or N within 2.65, 2.35 and 2.5 Å, and to Cl within 0.35 more. Two anions are bonded within 2.1 Å, or 2.3 with Cl. A metal's count of O leaves out an added O₂. Its bond to O is broken or made if it passes that length by 0.15 Å on both sides. Coordinates are in Å from the middle of the defect's anions, or from the O that has most of a lone hole, as are a form's distances to the chosen site and to other forms. The film's change leaves out any atom that is added or taken out, with its bonds.", "film's_making": "The film is modelled by 8 cubic, periodic and stoichiometric cells of 168 atoms, with no surface and no hydrogen of their own. A learned potential cooled each from a melt, at 10 K/ps from 1,900 to 700 K, at no pressure. r²SCAN relaxed the cells to zero pressure, though a cube keeps a shear stress of about 1 GPa, and aged them: it put a vacancy (neutral, and +2) or a proton at each O, or a hydride beside each metal atom, relaxed, undid that and relaxed again, and kept any form that was over 0.04 eV lower with no O–O or metal–metal bond. A wider search can still find lower ones. A sputtered or ALD film isn't made so, and its structure may differ.", "known_errors": "At 30 sites of ten such defects in three compositions, r²SCAN's search was repeated with up to twice the starts and other random shakes. Of their 55 forms, 51 kept their energy within 0.05 eV. The other four differed by 0.3 to 0.5 eV (20 to 35% of r²SCAN's mean gap), two each way, so a search can miss a lower form. In cells four times as large, relaxed again in r²SCAN at the lower cutoff and with no new search, 55 formation energies moved by 0.13 eV, and 39 levels by 0.12 (root mean squares; both about 9% of that gap). Those of charged added O, of two holes and of two trapped electrons moved by up to 0.5. At the same structures, 16 r²SCAN levels differed in VASP by 0.04 eV, and 47 formation energies by 0.08 (root mean squares; 3 and 6% of that gap). From each method's conduction edge, 27 two-electron levels of added O, and of N, F or Cl in an O's place, lay on average 0.60 eV higher in r²SCAN than in the RPA with G₀W₀'s edge, and 0.42 higher in HSE06 (20 and 14% of G₀W₀'s gap). DD-PBE0's and HISS's differed from the RPA's by 2 and 4% of it (root mean squares).", "lab_check": "No energy or level of this defect in an amorphous film was compared with a measurement, so those and their trends with composition are unchecked. We found no sound measured energy of a peroxide of In, Ga or Zn. In crystals, the enthalpies of making Li₂O₂, SrO₂ and BaO₂ from their metals' oxides and O₂ were compared with measured ones, at 298 K and with r²SCAN's harmonic modes. HSE06's were too high by 0.29 eV for each added O (a root mean square; 49% of their size), which misses our bar of 0.2 eV, DD-PBE0's by 49%, HISS's by 41% and r²SCAN's by 27%. HSE06's changes between metals were off by 17% of the measured changes, within our bar of 50%. HSE06's gap of amorphous InGaZnO₄ is 21% under measured ones, and DD-PBE0's and HISS's are 8 to 9% over.", "cell": {"atoms": "Ga48 Zn24 O96", "side_Å": 12.94, "film's_density_g/cm³": 5.08}, "site": "cell 8, site 138, an O that was chosen at random, apart from its cell's others, though its defect then led to a lower form of the cell", "cell's_gap_eV": {"r²SCAN": 1.85, "HSE06": 3.08, "DD-PBE0": 4.42, "HISS": 4.0, "HSE06, relaxed": 3.12}, "calculated_static_permittivity_in_the_correction": 10.4, "charges": [{"charge": "0", "starting_structures": "48", "it_is": "a peroxide ion", "bonds": ["O–O at 1.516 Å"], "its_anions": [{"atom": "O", "its_metals_(and_how_many_O_each_has)": "Ga at 1.90 Å (5 O), Zn at 2.15 Å (4 O), Zn at 2.31 Å (5 O)", "Bader_charge_e": -0.74}, {"atom": "O", "its_metals_(and_how_many_O_each_has)": "Zn at 2.01 Å (5 O), Zn at 2.04 Å (4 O)", "Bader_charge_e": -0.7}], "from_the_chosen_site_Å": 2.77, "film's_change": {"furthest_move": "Zn by 1.06 Å", "move_over_0.5_Å": "1 Zn and 1 Ga", "bonds_broken": "1 Ga–O and 1 Zn–O"}, "atoms_within_3.5_Å_xyz": "O 0.61 0.03 -0.45; O -0.61 -0.03 0.45; Zn -1.41 0.98 -1.08; Ga 1.82 -1.14 0.42; Zn -0.15 0.43 2.39; Zn 0.34 -0.58 -2.50; O 1.68 -0.41 2.17; O 0.80 -2.71 -0.01; O -2.86 -0.26 -1.25; O -0.80 0.87 -2.97; Ga -0.75 -3.02 -0.91; O -1.44 2.82 -0.82; O 3.22 -0.34 -0.65; O 0.89 3.15 0.48; Ga -3.16 -1.21 0.30; O -0.78 -2.17 -2.52; O -2.78 -0.53 1.99", "its_own_atoms'_wavenumbers_cm⁻¹": [815, 520, 479, 302, 256, 189], "formation_energy_eV": {"r²SCAN": 0.86, "HSE06": 1.02, "DD-PBE0": 0.99, "HISS": 0.96, "HSE06, relaxed": 1.0}, "to_add_for_a_free_energy_eV": {"against": "0.2 bar of O₂"}}, {"charge": "−1", "starting_structures": "8, of which 5 spread the hole over many atoms", "its_anions": [{"atom": "O", "its_metals_(and_how_many_O_each_has)": "Zn at 1.94 Å (4 O), Zn at 1.96 Å (4 O), Zn at 2.10 Å (5 O)", "Bader_charge_e": -0.96, "spin": 0.57}], "atoms_with_at_least_0.1_of_the_hole's_spin": [{"atom": "O", "its_metals_(and_how_many_O_each_has)": "Zn at 1.94 Å (4 O), Zn at 1.96 Å (4 O), Zn at 2.10 Å (5 O)", "Bader_charge_e": -0.96, "spin": 0.57, "is_the_defect's_own_atom": true}, {"atom": "O", "its_metals_(and_how_many_O_each_has)": "Ga at 1.88 Å (4 O), Zn at 1.96 Å (4 O), Zn at 2.00 Å (5 O)", "Bader_charge_e": -1.12, "spin": 0.31, "from_the_first_Å": 2.27, "is_the_defect's_own_atom": false}], "from_the_chosen_site_Å": 3.51, "film's_change": {"furthest_move": "Zn by 0.64 Å", "move_over_0.5_Å": "2 Zn and 1 O", "bonds_broken": "2 Zn–O"}, "atoms_within_3.5_Å_xyz": "O 0.00 0.00 0.00; Zn 0.45 -0.04 -1.89; Zn 1.56 -0.15 1.17; Zn -1.97 0.27 0.69; O -1.52 -1.65 0.34; O 1.23 1.71 1.54; O -2.52 1.18 -1.03; Zn -0.51 -2.36 1.86; Ga -1.66 -2.09 -1.49; O 0.18 1.75 -2.57; Ga 1.15 2.91 0.17; O -1.64 1.13 2.43; O -0.99 -1.05 -2.84; O 2.11 -0.84 -2.24; O 1.39 -1.64 2.44; Ga -1.40 2.40 -1.81; O -0.57 3.30 -0.37; O 3.18 -1.12 0.55", "formation_energy_eV": {"r²SCAN": -0.62, "HSE06": -0.47, "DD-PBE0": -1.03, "HISS": -0.88, "HSE06, relaxed": -0.5}, "of_which_the_images'_correction_in_r²SCAN_eV": 0.13, "the_hole_as_it_relaxed_in_HSE06_directly,_with_that_method's_lengths_and_spins": {"its_anions": [{"atom": "O", "its_metals_(and_how_many_O_each_has)": "Zn at 1.96 Å (4 O), Zn at 1.97 Å (4 O), Zn at 2.13 Å (5 O)", "spin": 0.63}], "atoms_with_at_least_0.1_of_the_hole's_spin": [{"atom": "O", "its_metals_(and_how_many_O_each_has)": "Zn at 1.96 Å (4 O), Zn at 1.97 Å (4 O), Zn at 2.13 Å (5 O)", "spin": 0.63, "is_the_defect's_own_atom": true}, {"atom": "O", "its_metals_(and_how_many_O_each_has)": "Ga at 1.88 Å (4 O), Zn at 1.96 Å (4 O), Zn at 2.00 Å (5 O)", "spin": 0.3, "from_the_first_Å": 2.23, "is_the_defect's_own_atom": false}], "from_the_chosen_site_Å": 3.51, "from_the_other_charges'_forms_Å": {"0": 2.4, "−2": 0.8}, "film's_change": {"furthest_move": "Zn by 0.64 Å", "move_over_0.5_Å": "2 Zn", "bonds_broken": "2 Zn–O"}, "formation_energy_eV": {"HSE06, relaxed": -0.5}}}, {"charge": "−2", "starting_structures": "39", "it_is": "an oxide ion", "its_anions": [{"atom": "O", "its_metals_(and_how_many_O_each_has)": "Zn at 1.93 Å (4 O), Zn at 1.96 Å (4 O), Ga at 2.04 Å (5 O), Zn at 2.09 Å (5 O)", "Bader_charge_e": -1.3}], "from_the_chosen_site_Å": 3.56, "film's_change": {"furthest_move": "O by 0.82 Å", "move_over_0.5_Å": "1 O and 3 Zn", "bonds_broken": "2 Zn–O"}, "atoms_within_3.5_Å_xyz": "O 0.00 0.00 0.00; Zn 0.20 -0.64 -1.80; Zn 1.26 -0.80 1.28; Ga 0.79 1.86 0.28; Zn -1.94 -0.33 0.68; O 1.17 1.06 1.94; O -0.83 2.63 -0.33; O -1.68 -2.24 0.41; O -0.13 1.12 -2.64; O 2.18 1.56 -1.05; Ga -1.66 1.71 -1.75; O -2.77 0.48 -0.96; O -1.84 0.42 2.52; O 1.76 -1.65 -2.13; Ga -0.35 1.39 3.01; O -1.26 -1.71 -2.72; O 2.89 -1.83 0.64", "its_own_atoms'_wavenumbers_cm⁻¹": [577, 420, 409], "formation_energy_eV": {"r²SCAN": -1.89, "HSE06": -2.15, "DD-PBE0": -3.26, "HISS": -2.94, "HSE06, relaxed": -2.18}, "of_which_the_images'_correction_in_r²SCAN_eV": 0.51, "to_add_for_a_free_energy_eV": {"against": "0.2 bar of O₂", "100 °C": 0.4}}], "between_the_charges'_forms_in_r²SCAN_Å": {"0 and −1": 2.4, "0 and −2": 2.5, "−1 and −2": 0.8}, "levels_from_the_conduction_edge_eV": {"(0/−2)": {"r²SCAN": -1.38, "HSE06": -1.58, "DD-PBE0": -2.13, "HISS": -1.95, "HSE06, relaxed": -1.59}, "(0/−1)": {"r²SCAN": -1.48, "HSE06": -1.49, "DD-PBE0": -2.02, "HISS": -1.84, "HSE06, relaxed": -1.5}, "(−1/−2)": {"r²SCAN": -1.27, "HSE06": -1.68, "DD-PBE0": -2.23, "HISS": -2.06, "HSE06, relaxed": -1.68}}, "those_levels_over_the_valence_edge_eV": {"(0/−2)": {"r²SCAN": 0.47, "HSE06": 1.5, "DD-PBE0": 2.3, "HISS": 2.05, "HSE06, relaxed": 1.53}, "(0/−1)": {"r²SCAN": 0.36, "HSE06": 1.59, "DD-PBE0": 2.4, "HISS": 2.16, "HSE06, relaxed": 1.62}, "(−1/−2)": {"r²SCAN": 0.58, "HSE06": 1.41, "DD-PBE0": 2.19, "HISS": 1.94, "HSE06, relaxed": 1.44}}, "correlation_energy_U,_the_second_electron's_level_less_the_first's_eV": {"r²SCAN": 0.21, "HSE06": -0.18, "DD-PBE0": -0.21, "HISS": -0.22, "HSE06, relaxed": -0.18}, "stablest_of_these_charges_at_the_conduction_edge,_before_any_hop": {"r²SCAN": "−2", "HSE06": "−2", "DD-PBE0": "−2", "HISS": "−2", "HSE06, relaxed": "−2"}, "those_methods_agree_on_it": true, "notes": ["Adding this defect and undoing it lowered the cell by 0.25 eV in r²SCAN, so the search began again from the lower cell, in which the chosen O may have moved, and all values are counted from that."], "note_on_the_runs": "A run of rough relaxations has up to four, with the time of all and the steps of the longest.", "run_times": ["rough r²SCAN relaxations of a search, in our DFT code, 63 runs (168 to 169 atoms): 98 to 1,370 s each on 4 vCPUs (AMD EPYC, Intel Xeon).", "relaxations with a learned potential, and not DFT, 4 runs (169 atoms): 3 to 8 s each on one shared H100.", "r²SCAN relaxation and single point, in our DFT code, 5 runs (168 to 169 atoms): 240 to 728 s each on 8 vCPUs (AMD EPYC, Intel Xeon).", "single points in HSE06, DD-PBE0, HISS, with the search for lower states, in our DFT code, 4 runs (168 to 169 atoms): 40 to 113 s each on one H100.", "HSE06 relaxation and single point, in our DFT code, 5 runs (168 to 169 atoms): 22 to 59 s each on one H100.", "r²SCAN force constants by finite differences, in our DFT code, 3 runs (168 to 169 atoms): 259 to 1,300 s each on 8 vCPUs (AMD EPYC, Intel Xeon).", "the molecule O₂ in each method, in our DFT code (2 atoms): 43 s on one H200.", "single points in r²SCAN, HSE06, DD-PBE0, HISS, with the search for lower states, in our DFT code (168 atoms): 124 s on one H100.", "single points in HSE06, with the search for lower states, in our DFT code (168 atoms): 45 s on one H100."]}